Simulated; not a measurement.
{"formula": "AgPbAsS3", "space_group": "P2_1/c", "property": "point defect", "of": {"defect": "As on Pb's site"}, "method": {"name": "r²SCAN supercell at one k-point, searched from several starting structures in PBEsol, corrected for its size, and set against HSE06's band edges", "program": "VASP 6.6.1, with our DFT code for the band edges and the permittivity, and pydefect 0.10.1 for the correction"}, "notes": ["Charges from +1 to −1 were calculated, in a supercell of 48 atoms whose images lie 9.6 Å apart. There, at one mean-value k-point, away from Γ, VASP relaxed eleven defect structures with PBEsol, and then, with r²SCAN, the best at each charge that the defect held. A relaxation stops, often at its first step in the second functional, once it is predicted to gain under 4 meV more in the first or 8 meV in the second, and that gain is counted. One that runs out of steps may have up to 50 meV left. The size correction (after Kumagai and Oba) uses a static permittivity of 19 to 32 by axis.", "The band edges are HSE06's, by our DFT code, 2.1 eV apart. Aligned by the mean electrostatic potential, HSE06's valence-band top lies 0.37 eV below r²SCAN's, and its conduction-band bottom 0.14 eV above r²SCAN's, whose gap is 1.58 eV with the supercell's settings. These values leave out spin–orbit coupling, which narrows the ground state's gap by 0.20 eV. Unless it is said below, a deep level stays put while those edges move, so its depth changes by that edge's shift.", "Only the nearest neighbours are listed, so longer bonds may be left out.", "The remaining notes are on the crystal's structure and ground state.", "r²SCAN puts Cu's and Ag's filled d levels too high, so such a compound's gap is typically 0.6 to 1.1 eV too narrow, and can close.", "With spin–orbit coupling a gap in r²SCAN is usually too narrow, so it needn't be nearer the real one than the gap without."], "caution": "Some of these results are doubtful; see the notes after them.", "values": {"stable_charges": null, "transition_levels": null, "formation_energy_with_fermi_level_at_valence_band_top_eV": null, "formation_energy_with_fermi_level_in_mid_gap_eV": null}, "structure": {"cell": {"a": 6.045, "b": 12.667, "c": 7.417, "beta": 90.12}, "sites": [["Ag", "4e", 0.1931, 0.2367, 0.3909], ["Pb", "4e", 0.2581, 0.5877, 0.3393], ["As", "4e", 0.2729, 0.5937, 0.8488], ["S", "4e", 0.0958, 0.1277, 0.6556], ["S", "4e", 0.2794, 0.0497, 0.1636], ["S", "4e", 0.381, 0.7159, 0.6434]], "relaxed_in": "r²SCAN", "starting_structure": "a measured one from the Crystallography Open Database"}, "ground_state": {"method": "r²SCAN", "program": "our DFT code", "energy_above_hull_meV_per_atom": 0, "magnetic_order": "none"}, "notes_on_the_results": {"notes": ["The defect's levels aren't settled, since at a charge of −1 the whole cell rearranged. Started from the same rearrangement, the perfect supercell gains nothing that matters in PBEsol, so the rearrangement is the defect's own, and reaches too far for this cell.", "The study goes on without counting those runs of the defect, so none of the numbers below is settled. As the Fermi level rises through the gap, the defect's charge goes from +1 to 0, then −1. (+1/0) lies 1.34 eV above the valence-band top and 0.75 eV below the conduction-band bottom. (0/−1) lies 1.37 eV above the valence-band top and 0.72 eV below the conduction-band bottom. A missing state could only deepen the donor level.", "At a charge of +1, it has 4 S at 2.27 to 2.68 Å, where Pb had 6 S at 2.84 to 3.29 Å (of which 2 S are now 3.86 to 3.90 Å away), and lies 0.6 Å off the site. At a charge of 0, with one unpaired electron and 55% of the atoms' spin on one As, it has 3 S at 2.26 to 2.94 Å, where Pb had 6 S at 2.84 to 3.29 Å (of which 3 S are now 3.26 to 3.78 Å away), and lies 0.7 Å off the site. At a charge of −1, it has 2 S at 2.25 to 2.29 Å, where Pb had 6 S at 2.84 to 3.29 Å (of which 4 S are now 3.37 to 4.07 Å away), and lies 0.9 Å off the site, and one S atom has moved 0.8 Å towards the defect's site.", "Formation energy, not settled: 0.75 eV with the Fermi level in mid-gap (−0.29 eV at the valence-band top and 0.32 eV at the conduction-band bottom), under the conditions of growth that favour the defect most, with chemical potentials, counted from the elements at 0 K, of −0.08 eV for As and −1.11 eV for Pb, in equilibrium with solid AgAsS₂ from the Materials Project and solid As₄S₄ from the Materials Project. Under the conditions that favour it least, it costs 0.21 eV more. Where the energy is below zero, the defect would form until it had moved the Fermi level.", "At a charge of 0 the defect can capture a hole from the valence-band top, which frees 1.34 eV. Its luminescence isn't settled, since its levels aren't, so these numbers are only for information. The atoms then move, by 9.0 amu^½ Å in mass-weighted distance, and give 0.89 eV to phonons, so the emission peaks at 0.45 eV. Of that relaxation, 0.10 eV is the correction for the cell's size, mostly for the ions' polarisation beyond it. The motion and its forces are only those within the cell. By the forces that set off that motion, the phonons' mean energy is 14 meV, and so the Huang–Rhys factor is 61. That makes the band 0.27 eV wide at half its height in the cold, and 0.51 eV at 300 K. The two states' parabolas cross 0.06 eV up, which is the classical barrier to capture without light. Any error in HSE06's gap passes into these energies.", "At a charge of −1 at least one starting structure didn't settle, or rearranged the whole cell, and is left out.", "These further numbers aren't settled. Another state at a charge of −1 isn't counted, since the whole cell rearranged. If it is counted, then by r²SCAN's own states, at +1, 0 and −1, (+1/−1) lies 0.84 eV below the conduction-band bottom.", "The remaining notes are on the crystal's structure and ground state.", "The ground state's band edges weren't searched for again with spin–orbit coupling, so its gap with that may be too wide."], "on_the_method": {"known_error": "This sort of defect wasn't checked systematically, but donors' levels deeper than 0.1 eV were 0.4 eV from measured ones on average, and anion vacancies' 0.6 eV; formation energies were 0.5 eV off for Schottky and Frenkel pairs, nearly all in halides, and a like calculation of neutral oxygen vacancies was 0.8 eV off."}}, "run_times": {"this_property": ["Our DFT code, r²SCAN single point (24 atoms, 18 k-points): 18 s on 4 vCPUs (Intel Xeon).", "Our DFT code, HSE06 single point with band energies (24 atoms, 18 k-points, bands at 3 k-points): 1.7 min on 32 vCPUs (Intel Xeon).", "Our DFT code, r²SCAN single point with band energies (24 atoms, 32 k-points, bands at 4 k-points): 9 s on 16 vCPUs (Intel Xeon).", "Our DFT code, r²SCAN DFPT Γ-point phonons, permittivity and Born charges with their ground state (24 atoms, 36 k-points, further k-points of its own for the field's response): 3.0 min on 16 vCPUs (Intel Xeon).", "pydefect, finite-size charge corrections, 16 runs: 2 to 4 s each on 4 vCPUs, summing to 45 s.", "Its runs, timed or not, include those on the perfect crystal, and any on an element, but not those behind its hull of competing phases."]}}